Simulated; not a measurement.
{"formula": "Pb2InBr5", "space_group": "P2_1/c", "property": "band gap", "method": {"name": "HSE06, without phonons or spin–orbit coupling, but for the values that name the coupling", "program": "dft", "known_error": "In our tests on ten halides of Tl or Pb, HSE06 without spin–orbit coupling missed the measured gap by 0.3 eV on average, either way."}, "notes": ["The change that spin–orbit coupling makes to the gap is from HSE06 made self-consistent with it.", "HSE06's band edges weren't searched for again with the coupling, so its gap with that may really be narrower.", "In our tests on five halides of Tl or Pb, HSE06's gap with the coupling was 0.4 to 1.0 eV narrower than the measured one."], "caution": "The crystal's structure or ground state is in some doubt; see the notes after the results.", "values": {"band_gap_eV": 3.08, "gap_type": "direct", "valence_top_at": "Γ", "conduction_bottom_at": "Γ", "least_direct_gap_eV": 3.08, "band_gap_with_spin_orbit_eV": 2.63, "least_direct_gap_with_spin_orbit_eV": 2.63}, "structure": {"cell": {"a": 9.242, "b": 8.26, "c": 12.989, "beta": 90.34}, "sites": [["Pb", "4e", 0.0086, 0.014, 0.1776], ["Pb", "4e", 0.2549, 0.0742, 0.4933], ["In", "4e", 0.4898, 0.5389, 0.3308], ["Br", "4e", 0.0435, 0.6662, 0.0961], ["Br", "4e", 0.225, 0.0365, 0.9986], ["Br", "4e", 0.2298, 0.6556, 0.8124], ["Br", "4e", 0.2342, 0.187, 0.7233], ["Br", "4e", 0.4567, 0.6764, 0.0877]], "relaxed_in": "r²SCAN+rVV10", "starting_structure": "a calculated one from the Materials Cloud three-dimensional crystals database, as copied in the data set Massive Atomic Diversity"}, "ground_state": {"method": "r²SCAN+rVV10", "program": "dft", "energy_above_hull_meV_per_atom": 0, "band_gap_eV": 2.65, "band_gap_with_spin_orbit_eV": 2.24, "magnetic_order": "none"}, "notes_on_the_results": {"notes": ["The remaining notes are on the crystal's structure and ground state.", "An estimate puts this formula's other structure higher. It rests on a stored DFT result in the DFT code's r²SCAN, shifted by a fit to the scale of the DFT code's r²SCAN+rVV10. Only the shift depends on a structure that a learned potential relaxed.", "The ground state's band edges weren't searched for again with spin–orbit coupling, so its gap with that may be too wide."]}, "run_times": {"this_property": ["HSE06 single point with band energies (32 atoms, 8 k-points, bands at 7 k-points): 47 s on 32 vCPUs (AMD EPYC).", "HSE06 single point (32 atoms, 4 k-points): 17 s on 32 vCPUs (AMD EPYC).", "HSE06+SOC single point (32 atoms, 4 k-points): 71 s on 32 vCPUs (AMD EPYC).", "Together these used 72 vCPU-minutes."]}}